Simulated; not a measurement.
{"series": "The ions of Ru(C6H6)L (L neutral), in the gas", "what_changes": "the ligand L", "about": "These values are gathered from the members' own records, and the series may have further members that aren't given here. A pair of members is compared in the methods that have both. The methods disagree on it if two put it in opposite orders, each by more than any stated margin, and it's otherwise too close to tell if one is within that margin. Signs are counted likewise. A percentage is null where the mean size is within the margin. Agreement between methods doesn't show that they're right.", "quantities": [{"quantity": "the vertical ionisation energy, in eV", "methods_and_checks": ["Single points in PySCF, in a triple-zeta basis with diffuse functions (quadruple zeta for CCSD(T)), on ωB97X-D3(BJ) structures, with a shared spin–orbit shift and, unless the value is vertical, zero-point energy. A member may never have been made. The check that follows covers only the members that are marked as within it. On 24 measured vertical ionisation energies of transition metals' compounds (d⁰ and d¹⁰ halides and oxides, metallocenes and two carbonyls), ωB97M-V is off by a mean of 0.22 eV (2.3%), which passes the limit of 5% that was set beforehand, as do its trends."], "members": [{"member": "Ru(C6H6)2 (L = C6H6, benzene)", "ωB97M-V": 6.37, "PBE0-D3(BJ)": 6.33, "r²SCAN-D4": 6.34, "B2GP-PLYP-D3(BJ)": 6.62}, {"member": "Ru(C6H6)(cod) (L = cod, 1,5-cyclooctadiene)", "ωB97M-V": 6.72, "PBE0-D3(BJ)": 6.67, "r²SCAN-D4": 6.71, "B2GP-PLYP-D3(BJ)": 7.08}, {"member": "Ru(C6H6)(chd) (L = chd, 1,3-cyclohexadiene)", "ωB97M-V": 6.77, "PBE0-D3(BJ)": 6.75, "r²SCAN-D4": 6.78, "B2GP-PLYP-D3(BJ)": 7.13}, {"member": "Ru(C6H6)(C4H6) (L = C4H6, butadiene)", "ωB97M-V": 6.83, "PBE0-D3(BJ)": 6.83, "r²SCAN-D4": 6.86, "B2GP-PLYP-D3(BJ)": 7.18}], "agreement": {"margin": 0.05, "all methods": {"on_each_member's_sign": {"agree": 4, "disagree": 0}, "on_each_pair's_order": {"agree": 4, "disagree": 0, "too_close_to_tell": 2}}, "PBE0-D3(BJ) against ωB97M-V": {"on_each_member's_sign": {"agree": 4, "disagree": 0}, "on_each_pair's_order": {"agree": 5, "disagree": 0, "too_close_to_tell": 1}, "mean_difference": -0.0275, "mean_absolute_difference_as_percent_of_the_mean_size": 0.4, "mean_absolute_difference_in_changes_between_members_as_percent_of_their_mean_size": 11.9}, "r²SCAN-D4 against ωB97M-V": {"on_each_member's_sign": {"agree": 4, "disagree": 0}, "on_each_pair's_order": {"agree": 5, "disagree": 0, "too_close_to_tell": 1}, "mean_difference": 0.0, "mean_absolute_difference_as_percent_of_the_mean_size": 0.3, "mean_absolute_difference_in_changes_between_members_as_percent_of_their_mean_size": 14.0}, "B2GP-PLYP-D3(BJ) against ωB97M-V": {"on_each_member's_sign": {"agree": 4, "disagree": 0}, "on_each_pair's_order": {"agree": 4, "disagree": 0, "too_close_to_tell": 2}, "mean_difference": 0.33, "mean_absolute_difference_as_percent_of_the_mean_size": 4.9, "mean_absolute_difference_in_changes_between_members_as_percent_of_their_mean_size": 23.8}}}, {"quantity": "the adiabatic ionisation energy, in eV", "methods_and_checks": ["Single points in PySCF, in a triple-zeta basis with diffuse functions (quadruple zeta for CCSD(T)), on ωB97X-D3(BJ) structures, with a shared spin–orbit shift and, unless the value is vertical, zero-point energy. A member may never have been made. Each ion has the lowest form that any start reached. Other isomers weren't searched for, and may lie lower. The check that follows covers only the members that are marked as within it. On 23 measured adiabatic ionisation energies of transition metals' compounds (small oxides, carbonyls, Cp compounds and three monofluorides), ωB97M-V is off by a mean of 0.22 eV (2.9%), which passes the limit of 5% that was set beforehand, as do its trends."], "members": [{"member": "Ru(C6H6)2 (L = C6H6, benzene)", "ωB97M-V": 5.31, "PBE0-D3(BJ)": 5.4, "r²SCAN-D4": 5.46, "B2GP-PLYP-D3(BJ)": 5.69}, {"member": "Ru(C6H6)(cod) (L = cod, 1,5-cyclooctadiene)", "ωB97M-V": 6.06, "PBE0-D3(BJ)": 6.11, "r²SCAN-D4": 6.16, "B2GP-PLYP-D3(BJ)": 6.5}, {"member": "Ru(C6H6)(chd) (L = chd, 1,3-cyclohexadiene)", "ωB97M-V": 6.16, "PBE0-D3(BJ)": 6.19, "r²SCAN-D4": 6.22, "B2GP-PLYP-D3(BJ)": 6.54}, {"member": "Ru(C6H6)(C4H6) (L = C4H6, butadiene)", "ωB97M-V": 6.26, "PBE0-D3(BJ)": 6.3, "r²SCAN-D4": 6.34, "B2GP-PLYP-D3(BJ)": 6.63}], "agreement": {"margin": 0.05, "all methods": {"on_each_member's_sign": {"agree": 4, "disagree": 0}, "on_each_pair's_order": {"agree": 5, "disagree": 0, "too_close_to_tell": 1}}, "PBE0-D3(BJ) against ωB97M-V": {"on_each_member's_sign": {"agree": 4, "disagree": 0}, "on_each_pair's_order": {"agree": 6, "disagree": 0}, "mean_difference": 0.0525, "mean_absolute_difference_as_percent_of_the_mean_size": 0.9, "mean_absolute_difference_in_changes_between_members_as_percent_of_their_mean_size": 6.4}, "r²SCAN-D4 against ωB97M-V": {"on_each_member's_sign": {"agree": 4, "disagree": 0}, "on_each_pair's_order": {"agree": 6, "disagree": 0}, "mean_difference": 0.0975, "mean_absolute_difference_as_percent_of_the_mean_size": 1.6, "mean_absolute_difference_in_changes_between_members_as_percent_of_their_mean_size": 9.8}, "B2GP-PLYP-D3(BJ) against ωB97M-V": {"on_each_member's_sign": {"agree": 4, "disagree": 0}, "on_each_pair's_order": {"agree": 5, "disagree": 0, "too_close_to_tell": 1}, "mean_difference": 0.393, "mean_absolute_difference_as_percent_of_the_mean_size": 6.6, "mean_absolute_difference_in_changes_between_members_as_percent_of_their_mean_size": 7.1}}}, {"quantity": "the adiabatic electron affinity, in eV", "methods_and_checks": ["Single points in PySCF, in a triple-zeta basis with diffuse functions (quadruple zeta for CCSD(T)), on ωB97X-D3(BJ) structures, with a shared spin–orbit shift and, unless the value is vertical, zero-point energy. A member may never have been made. Each ion has the lowest form that any start reached. Other isomers weren't searched for, and may lie lower. The check that follows covers only the members that are marked as within it. On 36 measured adiabatic electron affinities of transition metals' compounds (mostly oxides and carbonyls, with only two halides), ωB97M-V is off by a mean of 0.20 eV (9.8%), which passes the limit of 12% that was set beforehand, as do its trends."], "members": [{"member": "Ru(C6H6)2 (L = C6H6, benzene)", "note": "Ru(C6H6)2⁻ has 2 stretched or broken Ru–C bonds (3.11, 3.50 Å). So this value isn't comparable with an intact ion's. In ωB97M-V the anion lies above the neutral and a free electron, so it's at best metastable. In the reference determinant of B2GP-PLYP-D3(BJ), Ru(C6H6)2⁻ is a mixture of spins (⟨S²⟩ is 0.91, against 0.75 for a pure doublet), which makes B2GP-PLYP-D3(BJ) less sure.", "ωB97M-V": -0.23, "PBE0-D3(BJ)": 0.0, "r²SCAN-D4": 0.22, "B2GP-PLYP-D3(BJ)": 0.09}, {"member": "Ru(C6H6)(cod) (L = cod, 1,5-cyclooctadiene)", "note": "In ωB97M-V the anion lies above the neutral and a free electron, so it's at best metastable.", "ωB97M-V": -0.47, "PBE0-D3(BJ)": -0.35, "r²SCAN-D4": -0.21, "B2GP-PLYP-D3(BJ)": -0.49}, {"member": "Ru(C6H6)(chd) (L = chd, 1,3-cyclohexadiene)", "note": "In ωB97M-V the anion lies above the neutral and a free electron, so it's at best metastable. Ru(C6H6)(chd)⁻ holds its electron so weakly that more diffuse functions might bind it markedly more.", "ωB97M-V": -0.65, "PBE0-D3(BJ)": -0.55, "r²SCAN-D4": -0.43, "B2GP-PLYP-D3(BJ)": -0.76}, {"member": "Ru(C6H6)(C4H6) (L = C4H6, butadiene)", "note": "In ωB97M-V the anion lies above the neutral and a free electron, so it's at best metastable.", "ωB97M-V": -0.63, "PBE0-D3(BJ)": -0.54, "r²SCAN-D4": -0.42, "B2GP-PLYP-D3(BJ)": -0.74}], "agreement": {"margin": 0.05, "all methods": {"on_each_member's_sign": {"agree": 3, "disagree": 1}, "on_each_pair's_order": {"agree": 5, "disagree": 0, "too_close_to_tell": 1}}, "PBE0-D3(BJ) against ωB97M-V": {"on_each_member's_sign": {"agree": 3, "disagree": 0, "too_close_to_tell": 1}, "on_each_pair's_order": {"agree": 5, "disagree": 0, "too_close_to_tell": 1}, "mean_difference": 0.135, "mean_absolute_difference_as_percent_of_the_mean_size": 27.3, "mean_absolute_difference_in_changes_between_members_as_percent_of_their_mean_size": 31.0}, "r²SCAN-D4 against ωB97M-V": {"on_each_member's_sign": {"agree": 3, "disagree": 1}, "on_each_pair's_order": {"agree": 5, "disagree": 0, "too_close_to_tell": 1}, "mean_difference": 0.285, "mean_absolute_difference_as_percent_of_the_mean_size": 57.6, "mean_absolute_difference_in_changes_between_members_as_percent_of_their_mean_size": 53.5}, "B2GP-PLYP-D3(BJ) against ωB97M-V": {"on_each_member's_sign": {"agree": 3, "disagree": 1}, "on_each_pair's_order": {"agree": 5, "disagree": 0, "too_close_to_tell": 1}, "mean_difference": 0.02, "mean_absolute_difference_as_percent_of_the_mean_size": 28.3, "mean_absolute_difference_in_changes_between_members_as_percent_of_their_mean_size": 97.2}}}, {"quantity": "the peak of the total cross section for ionisation by electrons, in Å²", "methods_and_checks": ["The binary-encounter-Bethe (BEB) model, on PySCF's Hartree–Fock orbitals with its threshold moved to DFT's ionisation energy, or on G₀W₀'s levels from ωB97X-D3(BJ). Both have core potentials beyond Ne. On 1 measured peak cross section of a transition metal's compound, BEB on Hartree–Fock's levels is off by 0.30 Å² (2.0%), but that is too few to judge."], "members": [{"member": "Ru(C6H6)2 (L = C6H6, benzene)", "BEB on Hartree–Fock's levels": 32.4, "BEB on G₀W₀'s levels": 38.3}, {"member": "Ru(C6H6)(cod) (L = cod, 1,5-cyclooctadiene)", "BEB on Hartree–Fock's levels": 39.4, "BEB on G₀W₀'s levels": 46.1}, {"member": "Ru(C6H6)(chd) (L = chd, 1,3-cyclohexadiene)", "BEB on Hartree–Fock's levels": 33.2, "BEB on G₀W₀'s levels": 39.3}, {"member": "Ru(C6H6)(C4H6) (L = C4H6, butadiene)", "BEB on Hartree–Fock's levels": 28.5, "BEB on G₀W₀'s levels": 33.7}], "agreement": {"BEB on G₀W₀'s levels against BEB on Hartree–Fock's levels": {"on_each_member's_sign": {"agree": 4, "disagree": 0}, "on_each_pair's_order": {"agree": 6, "disagree": 0}, "mean_difference": 5.97, "mean_absolute_difference_as_percent_of_the_mean_size": 17.9, "mean_absolute_difference_in_changes_between_members_as_percent_of_their_mean_size": 14.0}}}, {"quantity": "the mean static electronic polarisability, in Å³", "methods_and_checks": ["ωB97M-V without its VV10 term, in PySCF, with all electrons in x2c-TZVPPall and diffuse functions. The polarisability is the electronic part alone, from the dipole in small static fields. The check that follows covers only the members that are marked as within it. On 16 measured polarisabilities (of hydrides, halides, three metallocenes and OsO4), ωB97M-V is off by a mean of 0.31 Å³ (3.6%), which passes the limit of 6% that was set beforehand, as do its trends."], "members": [{"member": "Ru(C6H6)2 (L = C6H6, benzene)", "ωB97M-V": 23.7}, {"member": "Ru(C6H6)(cod) (L = cod, 1,5-cyclooctadiene)", "ωB97M-V": 27.4}, {"member": "Ru(C6H6)(chd) (L = chd, 1,3-cyclohexadiene)", "ωB97M-V": 23.9}, {"member": "Ru(C6H6)(C4H6) (L = C4H6, butadiene)", "ωB97M-V": 21.0}]}]}